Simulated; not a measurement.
{"formula": "SrSnTeO6", "space_group": "P312", "property": "surface energy and band edges", "of": {"face": "(1 1 -2 2)", "termination": "O, with O at 0.79 Å beneath it as cut"}, "method": {"name": "r²SCAN on a slab, with HSE06 for the band edges that are marked so", "program": "dft", "known_error": "In our tests on ten faces, ionisation energies were on average 0.4 eV off in HSE06 and 0.8 in r²SCAN, and up to 1.1 and 1.7 too low (MgO), and seven faces' affinities 0.3 and 0.4 eV off on average, and up to 0.9 and 1.2; the surface energy is untested."}, "notes": ["The band edges are the crystal's own, and leave out the face's states in the gap.", "The cut isn't flat, but goes round some atoms.", "The cut breaks 5.7 Sr–O (2.55 Å), 2.9 Sn–O (2.07 Å) and 2.9 Te–O (1.94 Å) bonds per nm², for the two new faces together.", "The slab is bare and stoichiometric. A learned potential (PET-OMat) chose its cut and starting positions, from which r²SCAN relaxed it, with its middle held. A reconstruction may have been missed.", "The values leave out spin–orbit coupling.", "The remaining notes are on the crystal's structure and ground state.", "The gap in r²SCAN is typically 20 to 30% too narrow, by our tests."], "values": {"surface_energy_J_per_m2": 1.07, "ionisation_energy_eV": 7.67, "electron_affinity_eV": 4.19, "ionisation_energy_hse06_eV": 8.5, "electron_affinity_hse06_eV": 3.9, "gap_at_face_eV": 2.48, "filled_surface_states_above_valence_top_eV": 0.88, "empty_surface_states_below_conduction_bottom_eV": 0.13, "tensile_surface_stress_averaged_over_directions_N_per_m": 0.5, "outer_atoms_move_out_from_slab_middle_A": {"O": -0.17}}, "structure": {"cell": {"a": 5.319, "c": 5.368}, "sites": [["Sr", "1a", 0, 0, 0], ["Sn", "1d", "1/3", "2/3", 0.5], ["Te", "1f", "2/3", "1/3", 0.5], ["O", "6l", 0.3847, 0.0186, 0.705]], "relaxed_in": "r²SCAN", "starting_structure": "a calculated one, made by putting other elements into a structure from the Materials Project or the Crystallography Open Database and relaxing it with the learned potential PET-OMat", "slab": {"atoms": 81, "thickness_A": 17.0, "surface_cell": {"a": 7.56, "b": 9.21, "gamma": 90.0}}}, "ground_state": {"method": "r²SCAN", "program": "dft", "energy_above_hull_meV_per_atom": 0, "magnetic_order": "none"}, "run_times": {"this_property": ["The learned potential PET-OMat, first guess at the structure, which DFT may not use (9 atoms): 8 s on 4 vCPUs (Intel Xeon).", "The learned potential PET-OMat, screening and relaxations of candidate slabs, 4 runs (at most 128 atoms): from 97 s (1 face) to 8.9 min (13 faces) on 16 vCPUs (AMD EPYC), summing to 15 min.", "r²SCAN relaxation in a fixed cell (54 atoms, 8 k-points, cell with vacuum, 6 steps): 3.4 min on 4 vCPUs (Intel Xeon Platinum 8488C).", "r²SCAN single point, 4 runs: from 8 s (9 atoms, 117 k-points) to 83 s (54 atoms, 12 k-points, cell with vacuum) on 4 vCPUs, summing to 2.2 min.", "r²SCAN relaxation in a fixed cell, 5 runs (cell with vacuum): from 42 s (54 atoms, 6 k-points, 6 steps) to 61 s (81 atoms, 6 k-points, 7 steps) on 16 vCPUs (AMD EPYC), summing to 4.3 min.", "r²SCAN single point, 10 runs: from 18 s (54 atoms, 4 k-points, cell with vacuum) to 1.8 min (45 atoms, 88 k-points, cell with vacuum) on 16 vCPUs (AMD EPYC), summing to 6.0 min.", "r²SCAN single point, 2 runs: 13 s (9 atoms, 84 k-points) and 58 s (54 atoms, 4 k-points, cell with vacuum) on 4 vCPUs (AMD EPYC).", "r²SCAN single point with band energies, 3 runs (cell with vacuum): from 71 s (81 atoms, 9 k-points, bands at 14 k-points) to 77 s (72 atoms, 12 k-points, bands at 18 k-points) on 16 vCPUs (AMD EPYC), summing to 3.7 min.", "r²SCAN single point with band energies (9 atoms, 4×4×4 k-mesh, bands at 1 k-point): 7 s on 4 vCPUs (AMD EPYC).", "HSE06 single point with band energies (9 atoms, 4×4×4 k-mesh, bands at 1 k-point): 16 s on 16 vCPUs (AMD EPYC).", "HSE06 single point, 3 runs (54 atoms, cell with vacuum): from 44 s (4 k-points) to 1.8 min (6 k-points) on 16 vCPUs (AMD EPYC), summing to 3.6 min.", "Together these used 9.1 vCPU-hours.", "These runs were for 4 cuts of its faces together."]}}